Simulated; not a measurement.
{"material": "amorphous SiO₂/largely crystalline HfO₂ with an oxide layer of 50% In and 50% Zr", "family": "dipole layers between amorphous silica and largely crystalline hafnia", "design": {"dopant": "Zr", "codopant": "In", "share": 50}, "added_cations_1e14_per_cm2": {"In": 3.63, "Zr": 3.63}, "method": "Learned potentials made this structure. NEP89 quenched the two films, and PET-MAD relaxed them, and then, with every mass set to 25 u, melted the middle of the stack at 5000 K, held it at 3200 K for 4.5 ps, cooled it to 1400 K in 9 ps and then to 100 K, and relaxed it. r²SCAN at 500 eV (PAW, Γ point, dipole correction) then relaxed it for up to 12 steps, towards 0.12 eV/Å. Atoms tagged 0 stayed where the potentials put them, and those tagged 2 moved as one body. The undoped stacks' and crystalline oxides' values were calculated beforehand in the DFT code, with the same PAW files. A threshold shift is the vacuum step of a blank, which is the same stack with a layer of HfO₂, less this stack's.", "check_against_measurements": "This method missed its check: for six elements, differences between mean shifts were 0.32 V off, where 0.25 was allowed and predicting no change gives 0.44. That supports a large change's direction, and not its size. The other quantities are unchecked. No measured shift was compared for In. No measured shift was compared for Zr.", "limits": "There is no silicon channel, gate metal or fixed charge, and the layer was put at the interface by hand. The potentials have no explicit long-range electrostatics. PET-MAD's energies favour large dipoles more than r²SCAN's do, so it probably exaggerates differences between layers. The slab's free faces can set its gap. The melt's height is fixed by an assumed volume for each oxide, which the added thickness mostly repeats.", "note": "This is one small glass. Its step scatters from glass to glass by 0.6 to 1.2 V, depending on the layer, so only the mean of many is a prediction. A state's shares are as the DFT code divides it among the atoms, and another division would give other shares.", "zero_of_the_shifts": "The blank only adds HfO₂ to HfO₂, which should shift nothing, yet its vacuum step lies 0.26 ± 0.05 V from that of the stack with no layer, for an unknown cause. So the zero of these shifts is unsure by about that much, and those from the blank were mostly more negative than the measured ones. This layer's mean shift is negative from the blank and positive from the stack with no layer, so the calculation doesn't show which way it moves a threshold.", "threshold_shift_of_all_cells_V": {"mean": -0.121, "standard_error": 0.066, "cells": 128, "mean_from_the_stack_with_no_layer": 0.144}, "r2SCAN": {"vacuum_step_hafnia_less_silica_eV": -2.118, "slab_gap_eV": 3.248, "highest_filled_state_shares": {"O": 0.93, "Si": 0.07, "Hf": 0.0, "Zr": 0.0, "In": 0.0}, "lowest_empty_state_shares": {"O": 0.52, "Si": 0.03, "Hf": 0.12, "Zr": 0.07, "In": 0.27}, "threshold_shift_V": 0.593, "largest_force_left_eV_per_angstrom": 0.11, "dopants": {"In": {"effective_coordination_number": 4.59, "oxygen_bond_angstrom": 2.115, "share_of_its_oxygens_on_Si": 0.35, "share_of_its_oxygens_on_Hf": 0.53}, "Zr": {"effective_coordination_number": 5.1, "oxygen_bond_angstrom": 2.062, "share_of_its_oxygens_on_Si": 0.5, "share_of_its_oxygens_on_Hf": 0.5}}, "Si_O_Si_bridges": 40, "oxygens_on_one_Si": 15, "O_O_bonds": 0}, "structure_from_the_learned_potentials": {"cell_angstrom": [10.5, 10.5, 29.0], "elements": "O Si Si O O O Si O O O O Si O Si Si O Si Si O O O Si Si O O O O O O O O O Si O O O Si Si O O O Si O O O O Si O Si O Si O O O O Si O O Si Si O O Si Si O O Si O Si O O O Hf O O Hf O O Hf O O O Hf Hf Hf O O Hf O O Hf O O Hf O O O Hf O O O O O O Hf Hf O O O O O O O O O O O Hf Hf O O O O O O Hf Hf O O Hf O O Hf Hf Hf O O O O Hf O Hf Hf Hf O O O O O O O Zr O O O O O In Zr Zr O In O In Zr In", "tags": "1101111001111010111110111011011110010100000000110000011001111100100100001221221122211221221112221111111221112112122212211121221222112222211112211111111111111111111111", "positions_angstrom": [[9.366, 10.177, 10.488], [2.011, 8.222, 9.221], [0.545, 3.571, 8.713], [9.624, 0.772, 12.855], [0.212, 4.789, 9.768], [8.474, 2.843, 11.569], [2.687, 1.998, 10.406], [4.433, 6.752, 5.126], [5.133, 9.379, 5.622], [5.743, 9.838, 10.04], [4.855, 5.505, 9.337], [10.339, 6.315, 10.236], [6.029, 0.003, 15.146], [8.955, 9.348, 6.762], [5.866, 8.979, 15.622], [5.259, 4.156, 5.182], [9.98, 7.164, 13.063], [6.036, 9.344, 11.541], [8.534, 7.049, 13.785], [3.846, 1.346, 9.448], [6.886, 4.657, 12.671], [8.358, 6.497, 8.016], [3.208, 10.458, 12.616], [5.869, 2.415, 11.858], [1.35, 2.372, 9.469], [4.256, 7.725, 7.563], [8.941, 6.656, 9.492], [9.977, 8.728, 12.591], [6.817, 6.023, 7.94], [3.119, 3.331, 11.162], [7.43, 9.96, 12.232], [3.221, 9.335, 9.458], [4.522, 10.405, 9.121], [9.848, 2.943, 7.739], [9.446, 10.3, 7.977], [4.072, 5.934, 13.286], [4.066, 5.213, 5.56], [9.09, 9.969, 12.076], [5.896, 3.523, 7.592], [5.955, 1.586, 5.667], [10.474, 4.151, 5.449], [6.244, 3.152, 6.046], [1.408, 8.662, 7.8], [2.59, 8.597, 5.559], [10.284, 9.016, 5.837], [8.441, 7.936, 7.336], [6.99, 3.534, 11.449], [0.724, 7.731, 10.132], [6.064, 0.06, 6.28], [7.864, 3.404, 5.86], [1.165, 8.214, 6.266], [2.559, 4.74, 5.112], [1.379, 4.453, 7.616], [7.661, 1.52, 9.219], [2.382, 0.756, 11.46], [1.242, 4.994, 6.064], [0.971, 6.608, 6.095], [2.614, 6.712, 9.216], [9.029, 2.266, 12.967], [8.741, 0.462, 9.242], [3.504, 1.093, 13.784], [6.908, 4.186, 9.968], [9.262, 3.897, 6.524], [3.867, 6.323, 8.353], [2.536, 9.079, 12.995], [5.434, 0.229, 7.78], [4.122, 8.143, 5.965], [10.027, 6.167, 11.8], [6.134, 4.733, 8.654], [9.126, 5.378, 7.166], [7.634, 10.082, 6.123], [3.843, 5.244, 7.159], [3.658, 7.381, 17.97], [5.494, 7.706, 22.071], [5.492, 10.43, 21.877], [8.971, 5.556, 19.63], [8.993, 7.706, 22.069], [7.245, 5.22, 23.832], [7.113, 4.003, 14.987], [5.409, 6.174, 18.039], [8.996, 10.429, 21.878], [0.242, 2.779, 23.882], [8.993, 3.927, 23.459], [6.718, 7.762, 18.219], [7.028, 2.462, 18.493], [3.742, 5.22, 23.832], [8.991, 2.455, 22.069], [1.084, 9.083, 16.874], [3.742, 8.028, 23.884], [7.243, 2.778, 23.888], [9.025, 0.092, 19.672], [7.482, 9.34, 19.209], [2.265, 3.618, 14.228], [8.994, 9.176, 23.461], [0.244, 8.028, 23.884], [0.244, 10.471, 23.835], [6.038, 7.778, 11.636], [1.788, 5.19, 19.625], [0.78, 3.037, 16.267], [6.971, 3.213, 16.734], [2.314, 3.306, 19.192], [5.026, 8.417, 19.411], [10.176, 7.968, 16.199], [0.242, 5.221, 23.832], [1.994, 3.926, 23.459], [5.578, 5.176, 19.769], [3.708, 6.084, 20.153], [8.922, 1.576, 18.317], [7.243, 10.469, 23.835], [9.096, 4.813, 15.509], [7.307, 8.384, 16.246], [8.995, 5.18, 21.875], [3.704, 0.707, 20.126], [1.994, 10.429, 21.878], [5.494, 5.18, 21.876], [5.494, 2.455, 22.072], [7.13, 6.576, 20.202], [5.494, 3.927, 23.459], [7.243, 6.591, 22.359], [3.696, 2.179, 16.513], [8.382, 6.545, 17.942], [0.226, 6.461, 20.262], [1.994, 2.455, 22.07], [5.12, 3.365, 19.124], [3.743, 2.779, 23.885], [3.743, 1.34, 22.36], [3.727, 2.066, 18.44], [7.244, 8.028, 23.886], [1.992, 5.18, 21.876], [1.994, 9.176, 23.46], [5.561, 0.971, 18.249], [5.178, 8.134, 14.433], [0.242, 6.59, 22.358], [5.494, 9.177, 23.461], [0.242, 1.34, 22.359], [1.993, 7.707, 22.068], [3.743, 10.47, 23.836], [1.271, 0.064, 15.626], [10.378, 4.302, 18.997], [1.771, 10.282, 19.754], [6.684, 5.894, 15.234], [7.242, 1.341, 22.361], [3.743, 6.591, 22.358], [5.623, 10.237, 19.808], [10.167, 3.242, 13.512], [7.753, 2.2, 14.005], [5.288, 3.155, 14.39], [0.263, 1.146, 20.279], [7.216, 1.146, 20.282], [2.293, 5.931, 17.917], [1.913, 0.922, 18.13], [2.234, 1.806, 15.35], [10.493, 9.568, 18.758], [2.629, 7.92, 16.173], [2.374, 8.745, 18.661], [7.502, 4.111, 19.56], [5.079, 8.669, 17.016], [3.887, 3.925, 12.927], [0.494, 4.438, 14.776], [8.625, 6.798, 15.824], [4.874, 10.227, 12.366], [0.385, 2.47, 18.26], [0.68, 6.514, 14.03], [6.159, 6.58, 13.266], [5.772, 1.354, 13.673], [3.059, 7.501, 14.175]]}, "structure_after_r2SCAN": {"cell_angstrom": [10.5, 10.5, 29.0], "elements": "O Si Si O O O Si O O O O Si O Si Si O Si Si O O O Si Si O O O O O O O O O Si O O O Si Si O O O Si O O O O Si O Si O Si O O O O Si O O Si Si O O Si Si O O Si O Si O O O Hf O O Hf O O Hf O O O Hf Hf Hf O O Hf O O Hf O O Hf O O O Hf O O O O O O Hf Hf O O O O O O O O O O O Hf Hf O O O O O O Hf Hf O O Hf O O Hf Hf Hf O O O O Hf O Hf Hf Hf O O O O O O O Zr O O O O O In Zr Zr O In O In Zr In", "tags": "1101111001111010111110111011011110010100000000110000011001111100100100001221221122211221221112221111111221112112122212211121221222112222211112211111111111111111111111", "positions_angstrom": [[9.19, 10.232, 10.507], [2.002, 8.228, 9.226], [0.545, 3.571, 8.713], [9.448, 0.834, 12.9], [0.216, 4.796, 9.795], [8.346, 2.936, 11.652], [2.652, 2.025, 10.408], [4.433, 6.752, 5.126], [5.133, 9.379, 5.622], [5.687, 9.912, 10.082], [4.852, 5.508, 9.336], [10.315, 6.321, 10.268], [5.806, 0.121, 15.175], [8.955, 9.348, 6.762], [5.559, 9.122, 15.678], [5.259, 4.156, 5.182], [9.799, 7.241, 13.091], [5.882, 9.431, 11.594], [8.371, 7.095, 13.842], [3.817, 1.38, 9.456], [6.652, 4.732, 12.687], [8.358, 6.497, 8.016], [3.036, 10.539, 12.658], [5.791, 2.42, 11.87], [1.335, 2.375, 9.462], [4.256, 7.725, 7.563], [8.928, 6.651, 9.499], [9.772, 8.792, 12.601], [6.817, 6.023, 7.94], [3.059, 3.348, 11.2], [7.26, 10.046, 12.297], [3.199, 9.361, 9.457], [4.493, 10.442, 9.113], [9.848, 2.943, 7.739], [9.446, 10.3, 7.977], [3.809, 6.065, 13.333], [4.066, 5.213, 5.56], [8.909, 10.048, 12.094], [5.896, 3.523, 7.592], [5.955, 1.586, 5.667], [10.474, 4.151, 5.449], [6.244, 3.152, 6.046], [1.408, 8.662, 7.8], [2.59, 8.597, 5.559], [10.284, 9.016, 5.837], [8.441, 7.936, 7.336], [6.857, 3.599, 11.484], [0.723, 7.726, 10.156], [6.064, 0.06, 6.28], [7.864, 3.404, 5.86], [1.165, 8.214, 6.266], [2.559, 4.74, 5.112], [1.379, 4.453, 7.616], [7.621, 1.565, 9.111], [2.28, 0.798, 11.445], [1.242, 4.994, 6.064], [0.971, 6.608, 6.095], [2.619, 6.723, 9.22], [8.849, 2.323, 13.046], [8.681, 0.495, 9.196], [3.288, 1.18, 13.831], [6.874, 4.2, 9.988], [9.262, 3.897, 6.524], [3.867, 6.323, 8.353], [2.328, 9.188, 13.052], [5.434, 0.229, 7.78], [4.122, 8.143, 5.965], [9.938, 6.23, 11.837], [6.134, 4.733, 8.654], [9.126, 5.378, 7.166], [7.634, 10.082, 6.123], [3.843, 5.244, 7.159], [3.241, 7.682, 18.042], [4.99, 7.946, 22.191], [4.989, 10.67, 21.997], [8.494, 5.763, 19.747], [8.49, 7.946, 22.189], [6.742, 5.46, 23.952], [6.882, 4.089, 15.036], [4.956, 6.432, 18.154], [8.492, 10.669, 21.998], [-0.261, 3.019, 24.002], [8.49, 4.167, 23.579], [6.316, 7.984, 18.313], [6.554, 2.716, 18.604], [3.239, 5.46, 23.952], [8.488, 2.695, 22.189], [0.685, 9.296, 16.947], [3.239, 8.268, 24.004], [6.739, 3.018, 24.008], [8.564, 0.35, 19.761], [7.024, 9.584, 19.313], [2.031, 3.777, 14.284], [8.491, 9.416, 23.581], [-0.26, 8.268, 24.004], [-0.26, 10.711, 23.955], [5.857, 7.866, 11.706], [1.32, 5.472, 19.735], [0.522, 3.228, 16.311], [6.649, 3.407, 16.819], [1.862, 3.612, 19.256], [4.577, 8.677, 19.484], [9.835, 8.112, 16.268], [-0.261, 5.461, 23.952], [1.49, 4.166, 23.579], [5.09, 5.435, 19.885], [3.232, 6.334, 20.304], [8.47, 1.841, 18.428], [6.74, 10.709, 23.954], [8.843, 4.937, 15.58], [6.962, 8.483, 16.317], [8.491, 5.42, 21.995], [3.224, 0.979, 20.246], [1.49, 10.669, 21.997], [4.99, 5.42, 21.996], [4.99, 2.695, 22.192], [6.656, 6.824, 20.305], [4.99, 4.167, 23.579], [6.739, 6.831, 22.479], [3.317, 2.347, 16.612], [7.957, 6.716, 18.033], [-0.273, 6.7, 20.384], [1.49, 2.694, 22.19], [4.653, 3.661, 19.137], [3.24, 3.019, 24.005], [3.239, 1.58, 22.48], [3.253, 2.322, 18.545], [6.74, 8.268, 24.006], [1.489, 5.42, 21.996], [1.49, 9.416, 23.58], [5.092, 1.227, 18.379], [4.879, 8.232, 14.521], [-0.261, 6.83, 22.478], [4.991, 9.416, 23.581], [-0.262, 1.58, 22.479], [1.489, 7.946, 22.188], [3.24, 10.71, 23.956], [0.911, 0.282, 15.722], [9.909, 4.535, 19.096], [1.29, 10.55, 19.856], [6.418, 5.979, 15.244], [6.739, 1.58, 22.481], [3.239, 6.831, 22.478], [5.159, 10.485, 19.918], [9.989, 3.284, 13.614], [7.568, 2.286, 14.082], [5.066, 3.237, 14.393], [-0.228, 1.373, 20.412], [6.747, 1.395, 20.392], [1.818, 6.273, 18.058], [1.436, 1.214, 18.266], [1.957, 1.954, 15.351], [10.038, 9.832, 18.823], [2.281, 8.175, 16.236], [1.951, 9.051, 18.723], [7.008, 4.344, 19.709], [4.745, 8.912, 17.08], [3.642, 4.057, 12.987], [0.241, 4.59, 14.812], [8.299, 6.921, 15.91], [4.699, 10.307, 12.402], [-0.067, 2.748, 18.262], [0.517, 6.659, 14.088], [5.889, 6.664, 13.314], [5.574, 1.445, 13.667], [2.762, 7.613, 14.254]]}, "run_times": ["melt and quench of 2 cells with the learned potential PET-MAD, 64 runs (166 atoms): 2,356 to 4,833 s each on 4 vCPUs (AMD EPYC, Intel Xeon).", "r²SCAN relaxation, 128 runs (166 atoms): 92 to 1,070 s each on 16 vCPUs (AMD EPYC, Intel Xeon).", "HSE06 single point, 4 runs (166 atoms): 469 to 972 s each on 16 vCPUs (AMD EPYC, Intel Xeon)."]}